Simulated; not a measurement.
{"formula": "La4P2Se", "space_group": "R-3m", "property": "a calculation that gave no result", "of": {"calculation": "magnetocrystalline anisotropy", "settings": {"functional": "r2SCAN", "self-consistent": false}}, "method": {"name": "magnetocrystalline anisotropy, for the crystal as relaxed in r²SCAN+rVV10", "program": "dft"}, "notes": ["The remaining notes are on the crystal's structure and ground state.", "r²SCAN+rVV10 can give a metal moments that are too large, or that the real one lacks, and can choose the wrong order."], "caution": "The crystal's structure or ground state is in some doubt; see the notes after the results.", "structure": {"cell": {"a": 4.232, "c": 41.12}, "sites": [["La", "6c", 0, 0, 0.1269], ["La", "6c", 0, 0, 0.2872], ["P", "6c", 0, 0, 0.42], ["Se", "3a", 0, 0, 0]], "relaxed_in": "r²SCAN+rVV10", "starting_structure": "a calculated one from the Alexandria database"}, "ground_state": {"method": "r²SCAN+rVV10", "program": "dft", "energy_above_hull_meV_per_atom": 46, "magnetic_order": "ferromagnetic", "kind_of_order_is_decided_in_this_method": false}, "notes_on_the_results": {"notes": ["The anisotropy is not settled, since the spins' response to spin–orbit coupling could not be solved.", "The remaining notes are on the crystal's structure and ground state.", "The magnetic order is undecided, since the lowest states are too close to rank with confidence."]}, "run_times": {"this_calculation": ["r²SCAN single point with force-theorem magnetic anisotropy, stopped by an error (7 atoms, 196 k-points, spin-polarised): 17 s on 16 vCPUs (AMD EPYC)."]}}